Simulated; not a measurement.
{"material": "amorphous Al₀.₈Er₀.₂O₁.₅ on monolayer WSe₂", "family": "amorphous insulators on monolayer channels", "design": {"channel": "WSe2", "host": "Al", "guest": "Er", "share": 0.2, "nitrogen": 0}, "what": "one periodic stack of amorphous Al₀.₈Er₀.₂O₁.₅ and monolayer WSe₂, with two interfaces", "formula": "Al45Er11W12H8O88Se24", "method": "A stack is periodic, with one perfect trigonal prismatic sheet of 12 formula units between the two faces of a film of the insulator. The film was melted and quenched alone by the learned potential PET-MAD, with every mass set to 25 u, and four hydrogens on each face, which extra anions balance (two H₂O in an oxide). Restraints kept it within 21 Å, the anions apart, and each hydrogen on an anion near its face. That potential, with D3's dispersion, laid the sheet on the film and set the stack's height. Then r²SCAN+rVV10 relaxed its atoms for up to about eight steps at Γ, and r²SCAN at one other k-point lined up the sheet and the film's middle by the potentials at their atoms. The insulator's edges are medians over 6 cells of the glass alone, which PET-MAD quenched and r²SCAN relaxed. They are from PBE0 with 1/ε∞ of exact exchange, in one snapshot of PET-MAD's zero-point and 300 K vibrations. The sheet is cut from the 2H crystal, as r²SCAN+rVV10 relaxes that. Its edges are the free sheet's in HSE06, each moved as spin–orbit coupling moves r²SCAN's. The code is our DFT code, but for the crystal, the spin–orbit shifts and the glass's ε∞, which are VASP's.", "check_against_measurements": {"summary": "This method failed its check, against 20 barriers for holes by photoemission on MoS₂ and WS₂ of one or more layers. A change of insulator was 1.31 eV off (root mean square), where 0.5 was allowed and predicting no change gives 1.28. The values were 1.0 eV off, and the worst, one each of TiO₂ and ZnO, 2.5 eV. Three changes of channel on silica were 0.95 eV off, against 0.57. Six conduction edges by internal photoemission were from 0.4 eV too low to 1.4 eV too high. These figures are from before hydrogen was tethered to the anions in the melt. The channel's gap, which the barrier for electrons subtracts, is unchecked, as are the density, the permittivity and the bonds.", "properties": {}}, "known_limit": "Where our DFT code holds a lanthanide's 4f shell in the core, it uses pslibrary's PAW files with an added f projector. That projector was set by agreement with VASP, so a repeat in VASP isn't wholly independent.", "caveats": ["The barriers rest on the dipoles of the film's faces, which the potential and the assumed amount of hydrogen set, and the standard errors leave that out. The potential feels no long-range field, and nothing keeps a film unpolarised. So a stack's barriers are for the film's middle, between faces whose own can differ by 2 eV. An insulator that is grown on a sheet may meet it quite differently, and its screening of the sheet's gap isn't included.", "A stack has a gap if r²SCAN gives it over 0.3 eV at its one k-point. The others are averaged in, and the mean is unsound if they are the majority.", "The learned potential treated Er as Y. DFT has Er with its 4f shell in the core, so the edges leave out any 4f levels.", "By our own rule, a cell is partly crystallised if its cations' strongest Bragg peak is over half a perfect crystal's. Glassy ones have 0.15 to 0.4 of it, and some lie between.", "The hybrid's gaps of these glasses can miss those of real films by about 2 eV either way. Silica's is 9.9 eV against a measured 8.9 (Afanas'ev and Stesmans, 2000).", "The quick quench leaves defects in some films, such as molecules of water, or silicon with under four anions."], "this_stack": {"electron_barrier_ev": 1.828, "hole_barrier_ev": 3.232, "r2scan_gap_at_one_k_point_ev": 2.222}, "mean_of_all_stacks": {"electron_barrier_ev": 1.662, "hole_barrier_ev": 3.405, "percent_with_a_gap": 100.0}, "partly_crystallised": false, "strongest_bragg_peak_of_the_cations": 0.132, "closest_pair_across_without_hydrogen": {"atoms": "Se–O", "angstrom": 2.94}, "hydrogens_on_no_anion": 0, "oxygens_with_two_or_more_hydrogens": 0, "quench_ps": 15.0, "structure_from_learned_potential": {"lattice_angstrom": [[11.424, 0.0, 0.0], [-5.712, 9.894, 0.0], [0.0, 0.0, 24.269]], "sites_fractional": [["W", 0.1759, 0.6939, 0.0517], ["Se", 0.8453, 0.3623, 0.9816], ["Se", 0.8428, 0.3624, 0.1194], ["W", 0.3466, 0.0307, 0.052], ["Se", 0.0112, 0.6965, 0.9827], ["Se", 0.008, 0.6932, 0.1191], ["W", 0.177, 0.1984, 0.0523], ["Se", 0.8432, 0.8625, 0.9827], ["Se", 0.8425, 0.8611, 0.1203], ["W", 0.3432, 0.5289, 0.0523], ["Se", 0.0103, 0.1954, 0.9833], ["Se", 0.0094, 0.1958, 0.1206], ["W", 0.5109, 0.8613, 0.0522], ["Se", 0.1773, 0.5286, 0.983], ["Se", 0.1759, 0.5284, 0.1208], ["W", 0.5114, 0.3631, 0.0502], ["Se", 0.1764, 0.0301, 0.9853], ["Se", 0.1778, 0.0303, 0.1194], ["W", 0.6763, 0.6952, 0.0511], ["Se", 0.3426, 0.3632, 0.983], ["Se", 0.3459, 0.3628, 0.1204], ["W", 0.8434, 0.0287, 0.0519], ["Se", 0.5084, 0.694, 0.9836], ["Se", 0.5109, 0.6952, 0.1207], ["W", 0.6783, 0.1963, 0.0503], ["Se", 0.3447, 0.8614, 0.9845], ["Se", 0.3429, 0.862, 0.1201], ["W", 0.8433, 0.5281, 0.0501], ["Se", 0.5109, 0.1952, 0.9821], ["Se", 0.5138, 0.1989, 0.1185], ["W", 0.0082, 0.8608, 0.0518], ["Se", 0.677, 0.5296, 0.9816], ["Se", 0.6774, 0.5284, 0.1188], ["W", 0.0103, 0.3623, 0.0515], ["Se", 0.6768, 0.0269, 0.9826], ["Se", 0.6768, 0.0301, 0.1202], ["O", 0.6899, 0.5559, 0.2548], ["O", 0.9646, 0.0363, 0.44], ["Al", 0.8905, 0.2289, 0.5501], ["O", 0.7358, 0.4293, 0.8319], ["Al", 0.1705, 0.7595, 0.8324], ["O", 0.2982, 0.7239, 0.8397], ["O", 0.2888, 0.3306, 0.6057], ["O", 0.9371, 0.9921, 0.2473], ["O", 0.697, 0.2697, 0.2729], ["O", 0.6778, 0.8553, 0.263], ["O", 0.0101, 0.6188, 0.8376], ["Al", 0.3075, 0.4856, 0.6247], ["O", 0.8451, 0.1829, 0.8526], ["O", 0.1903, 0.6521, 0.375], ["O", 0.8323, 0.0992, 0.5018], ["Al", 0.8297, 0.7564, 0.5694], ["Al", 0.4631, 0.6084, 0.7265], ["O", 0.7073, 0.4406, 0.3568], ["Al", 0.3867, 0.922, 0.6406], ["O", 0.4301, 0.3875, 0.3274], ["Al", 0.8552, 0.6058, 0.8265], ["O", 0.7948, 0.7093, 0.662], ["O", 0.9313, 0.4443, 0.3579], ["O", 0.8259, 0.8063, 0.4947], ["Al", 0.5815, 0.9195, 0.727], ["O", 0.5708, 0.8667, 0.5887], ["O", 0.5762, 0.2929, 0.6259], ["Al", 0.7906, 0.8207, 0.719], ["O", 0.422, 0.7083, 0.3182], ["Al", 0.5753, 0.8664, 0.3141], ["Al", 0.5065, 0.9257, 0.5328], ["O", 0.7067, 0.9056, 0.687], ["O", 0.9943, 0.9412, 0.3449], ["O", 0.1806, 0.494, 0.6665], ["O", 0.2089, 0.117, 0.2744], ["Al", 0.8999, 0.9881, 0.5114], ["Al", 0.1275, 0.3872, 0.7321], ["Al", 0.089, 0.7524, 0.2753], ["O", 0.8289, 0.9139, 0.5812], ["Al", 0.7345, 0.9643, 0.6182], ["O", 0.4601, 0.0144, 0.5822], ["O", 0.6363, 0.6407, 0.5685], ["O", 0.8278, 0.5807, 0.7507], ["O", 0.6347, 0.679, 0.7541], ["O", 0.1828, 0.5607, 0.479], ["Er", 0.8256, 0.0974, 0.4068], ["O", 0.2971, 0.1031, 0.5259], ["Er", 0.5301, 0.2006, 0.5452], ["Er", 0.7619, 0.9785, 0.8487], ["Al", 0.8754, 0.5773, 0.3734], ["O", 0.265, 0.3085, 0.484], ["O", 0.2099, 0.9018, 0.8776], ["Al", 0.8959, 0.6416, 0.6853], ["Al", 0.0579, 0.522, 0.4154], ["O", 0.1034, 0.2199, 0.739], ["Er", 0.6512, 0.7192, 0.4292], ["O", 0.4469, 0.7512, 0.7419], ["Al", 0.2449, 0.6238, 0.3128], ["O", 0.941, 0.6724, 0.3113], ["Al", 0.6062, 0.4808, 0.3174], ["O", 0.587, 0.0744, 0.4923], ["Al", 0.3131, 0.2055, 0.3348], ["Al", 0.1418, 0.8834, 0.7115], ["O", 0.0158, 0.8248, 0.5764], ["Al", 0.3844, 0.9771, 0.3407], ["O", 0.9452, 0.1773, 0.3272], ["O", 0.6968, 0.1928, 0.3893], ["O", 0.0723, 0.7074, 0.6889], ["Er", 0.823, 0.7817, 0.2978], ["O", 0.4241, 0.9565, 0.4063], ["Al", 0.2414, 0.9978, 0.2438], ["O", 0.2833, 0.9797, 0.6705], ["O", 0.5472, 0.7881, 0.4913], ["O", 0.0761, 0.8777, 0.4651], ["O", 0.0753, 0.5808, 0.5807], ["O", 0.6084, 0.632, 0.3383], ["O", 0.0664, 0.3613, 0.4178], ["Al", 0.1437, 0.6253, 0.6498], ["O", 0.5901, 0.9598, 0.7981], ["Al", 0.1278, 0.9555, 0.5343], ["O", 0.0658, 0.0713, 0.5418], ["O", 0.5207, 0.9829, 0.2997], ["O", 0.5036, 0.4751, 0.8383], ["Al", 0.1837, 0.2399, 0.5518], ["O", 0.2506, 0.0998, 0.4032], ["Al", 0.2393, 0.0326, 0.8253], ["Al", 0.0966, 0.3215, 0.3501], ["Er", 0.6031, 0.498, 0.6393], ["O", 0.8407, 0.5069, 0.6382], ["O", 0.1537, 0.64, 0.2568], ["Al", 0.7613, 0.3221, 0.3389], ["O", 0.0009, 0.911, 0.7164], ["Al", 0.675, 0.4182, 0.7637], ["O", 0.3418, 0.182, 0.8709], ["Al", 0.4176, 0.5415, 0.3444], ["O", 0.3383, 0.1476, 0.7704], ["O", 0.4665, 0.5788, 0.6565], ["Er", 0.4667, 0.1745, 0.7038], ["Al", 0.5365, 0.1355, 0.2676], ["Er", 0.8866, 0.3522, 0.8086], ["O", 0.2331, 0.4666, 0.3188], ["O", 0.8241, 0.6905, 0.4042], ["Al", 0.0461, 0.0906, 0.3043], ["O", 0.5265, 0.0082, 0.6872], ["Al", 0.9006, 0.5174, 0.5677], ["O", 0.8393, 0.606, 0.5311], ["O", 0.9647, 0.5969, 0.4387], ["O", 0.1706, 0.2238, 0.3508], ["O", 0.0892, 0.8545, 0.2227], ["O", 0.8175, 0.1421, 0.614], ["O", 0.2361, 0.8852, 0.3051], ["Al", 0.5302, 0.7075, 0.5579], ["Al", 0.6263, 0.6507, 0.828], ["O", 0.1135, 0.4246, 0.8069], ["O", 0.1071, 0.0703, 0.8214], ["O", 0.0738, 0.3143, 0.5389], ["O", 0.4059, 0.0707, 0.2202], ["O", 0.3173, 0.4664, 0.7495], ["O", 0.955, 0.3571, 0.7209], ["Er", 0.3693, 0.7428, 0.4329], ["O", 0.6854, 0.2775, 0.7396], ["Er", 0.2894, 0.2968, 0.8013], ["O", 0.8434, 0.9481, 0.7744], ["Al", 0.0187, 0.0496, 0.7604], ["O", 0.3352, 0.8108, 0.5124], ["Al", 0.0706, 0.9838, 0.4108], ["Al", 0.9164, 0.7148, 0.4697], ["O", 0.5684, 0.755, 0.8535], ["Al", 0.3268, 0.1949, 0.4626], ["O", 0.4208, 0.5801, 0.4147], ["Al", 0.4582, 0.7897, 0.8154], ["O", 0.295, 0.7521, 0.6235], ["O", 0.4396, 0.1502, 0.327], ["O", 0.7882, 0.7013, 0.8502], ["O", 0.5425, 0.4023, 0.723], ["O", 0.3477, 0.5886, 0.5633], ["O", 0.8281, 0.3421, 0.5562], ["Al", 0.5483, 0.1226, 0.4295], ["O", 0.4978, 0.2387, 0.4546], ["Al", 0.1712, 0.3974, 0.4776], ["O", 0.1876, 0.8777, 0.7804], ["O", 0.6645, 0.8915, 0.378], ["Er", 0.7922, 0.2935, 0.6626], ["Al", 0.2384, 0.6589, 0.5473], ["H", 0.1491, 0.6044, 0.2201], ["H", 0.7441, 0.9359, 0.2439], ["H", 0.9872, 0.9777, 0.2187], ["H", 0.7314, 0.5128, 0.2351], ["H", 0.5357, 0.4281, 0.8614], ["H", 0.1802, 0.5141, 0.8196], ["H", 0.3031, 0.1715, 0.907], ["H", 0.2652, 0.9184, 0.91]]}, "structure_after_r2scan": {"lattice_angstrom": [[11.424, 0.0, 0.0], [-5.712, 9.894, 0.0], [0.0, 0.0, 24.269]], "sites_fractional": [["W", 0.1979, 0.7038, 0.0481], ["Se", 0.8665, 0.3704, 0.9777], ["Se", 0.8646, 0.3707, 0.1163], ["W", 0.3676, 0.0391, 0.0489], ["Se", 0.0324, 0.7047, 0.9788], ["Se", 0.0297, 0.7012, 0.1163], ["W", 0.1987, 0.2063, 0.0494], ["Se", 0.8654, 0.8707, 0.9791], ["Se", 0.8652, 0.8697, 0.1171], ["W", 0.3659, 0.5379, 0.0492], ["Se", 0.0329, 0.2042, 0.9793], ["Se", 0.0312, 0.2045, 0.1179], ["W", 0.5324, 0.8692, 0.0489], ["Se", 0.1993, 0.5373, 0.9796], ["Se", 0.1973, 0.5373, 0.1173], ["W", 0.5326, 0.3704, 0.0477], ["Se", 0.1985, 0.0401, 0.9816], ["Se", 0.1993, 0.0382, 0.117], ["W", 0.6984, 0.7039, 0.0482], ["Se", 0.3646, 0.3717, 0.98], ["Se", 0.3677, 0.3714, 0.1178], ["W", 0.8668, 0.0375, 0.0485], ["Se", 0.5309, 0.7023, 0.9801], ["Se", 0.5331, 0.704, 0.1181], ["W", 0.6997, 0.2048, 0.047], ["Se", 0.3671, 0.8709, 0.9806], ["Se", 0.3651, 0.8704, 0.1174], ["W", 0.8656, 0.5364, 0.0466], ["Se", 0.5325, 0.204, 0.9785], ["Se", 0.5354, 0.2061, 0.1164], ["W", 0.0315, 0.8697, 0.0485], ["Se", 0.6979, 0.5374, 0.9785], ["Se", 0.6999, 0.5367, 0.1161], ["W", 0.0313, 0.37, 0.048], ["Se", 0.6989, 0.0348, 0.9792], ["Se", 0.6993, 0.0384, 0.1168], ["O", 0.6848, 0.5596, 0.2602], ["O", 0.9637, 0.0378, 0.4418], ["Al", 0.8802, 0.2255, 0.5495], ["O", 0.7265, 0.4232, 0.8313], ["Al", 0.1603, 0.7575, 0.8316], ["O", 0.2908, 0.7253, 0.8386], ["O", 0.2742, 0.3258, 0.6089], ["O", 0.9318, 0.973, 0.2513], ["O", 0.6972, 0.2656, 0.2757], ["O", 0.6733, 0.8424, 0.2672], ["O", 0.9998, 0.617, 0.8372], ["Al", 0.2989, 0.4831, 0.6264], ["O", 0.8413, 0.1902, 0.8488], ["O", 0.1867, 0.6501, 0.3778], ["O", 0.8244, 0.0948, 0.5017], ["Al", 0.8229, 0.7535, 0.5704], ["Al", 0.4573, 0.6126, 0.7268], ["O", 0.7044, 0.4373, 0.3591], ["Al", 0.3786, 0.9174, 0.6401], ["O", 0.4243, 0.3812, 0.3317], ["Al", 0.8439, 0.6005, 0.8259], ["O", 0.7875, 0.708, 0.6628], ["O", 0.9285, 0.443, 0.3594], ["O", 0.8178, 0.8034, 0.4947], ["Al", 0.5765, 0.9229, 0.7267], ["O", 0.5622, 0.8616, 0.5901], ["O", 0.5633, 0.2972, 0.6241], ["Al", 0.7885, 0.8258, 0.7197], ["O", 0.4176, 0.7049, 0.3234], ["Al", 0.5729, 0.8606, 0.317], ["Al", 0.501, 0.923, 0.5334], ["O", 0.7022, 0.908, 0.6877], ["O", 0.9945, 0.937, 0.3487], ["O", 0.1746, 0.4956, 0.668], ["O", 0.2074, 0.1103, 0.2764], ["Al", 0.8941, 0.9858, 0.5121], ["Al", 0.1223, 0.3902, 0.7333], ["Al", 0.0858, 0.7524, 0.2751], ["O", 0.82, 0.9103, 0.5814], ["Al", 0.7271, 0.9626, 0.6184], ["O", 0.4563, 0.0133, 0.583], ["O", 0.6283, 0.6344, 0.5701], ["O", 0.8125, 0.5705, 0.7497], ["O", 0.6292, 0.6808, 0.7532], ["O", 0.1754, 0.558, 0.4806], ["Er", 0.8223, 0.0916, 0.4076], ["O", 0.2931, 0.0998, 0.528], ["Er", 0.5239, 0.1972, 0.5459], ["Er", 0.7521, 0.9873, 0.8466], ["Al", 0.8732, 0.5756, 0.3737], ["O", 0.2598, 0.3059, 0.487], ["O", 0.2094, 0.9047, 0.8759], ["Al", 0.886, 0.6372, 0.6857], ["Al", 0.0528, 0.5192, 0.4171], ["O", 0.1054, 0.2259, 0.7396], ["Er", 0.6418, 0.7136, 0.4324], ["O", 0.4418, 0.7553, 0.7413], ["Al", 0.2406, 0.6206, 0.3157], ["O", 0.9381, 0.6734, 0.3118], ["Al", 0.5998, 0.4763, 0.3213], ["O", 0.5825, 0.0729, 0.4943], ["Al", 0.3095, 0.1991, 0.3371], ["Al", 0.1338, 0.8856, 0.7103], ["O", 0.0081, 0.8233, 0.579], ["Al", 0.3824, 0.9704, 0.3422], ["O", 0.9395, 0.1687, 0.3291], ["O", 0.6966, 0.1895, 0.3921], ["O", 0.062, 0.7061, 0.689], ["Er", 0.8133, 0.7759, 0.3092], ["O", 0.4241, 0.9507, 0.4079], ["Al", 0.2457, 0.9969, 0.2438], ["O", 0.2739, 0.9749, 0.6676], ["O", 0.5407, 0.7847, 0.4926], ["O", 0.0706, 0.8757, 0.4678], ["O", 0.0658, 0.5765, 0.5817], ["O", 0.5985, 0.6244, 0.3447], ["O", 0.0619, 0.3578, 0.419], ["Al", 0.1338, 0.6238, 0.6508], ["O", 0.5829, 0.9645, 0.7974], ["Al", 0.123, 0.9531, 0.5373], ["O", 0.0593, 0.0679, 0.5437], ["O", 0.5201, 0.9779, 0.3016], ["O", 0.4998, 0.4787, 0.837], ["Al", 0.1733, 0.237, 0.5542], ["O", 0.2491, 0.0986, 0.406], ["Al", 0.2358, 0.0315, 0.822], ["Al", 0.0908, 0.3142, 0.3516], ["Er", 0.5969, 0.4994, 0.6425], ["O", 0.8306, 0.5023, 0.6385], ["O", 0.1486, 0.6355, 0.2597], ["Al", 0.759, 0.3188, 0.3415], ["O", 0.9932, 0.9149, 0.7167], ["Al", 0.6592, 0.4084, 0.7644], ["O", 0.3589, 0.1866, 0.8603], ["Al", 0.4096, 0.5345, 0.3491], ["O", 0.3215, 0.1312, 0.7612], ["O", 0.4596, 0.5765, 0.6572], ["Er", 0.4592, 0.1705, 0.6985], ["Al", 0.5372, 0.1319, 0.2696], ["Er", 0.8815, 0.3586, 0.8058], ["O", 0.2282, 0.4627, 0.3221], ["O", 0.8182, 0.69, 0.4035], ["Al", 0.043, 0.0818, 0.3057], ["O", 0.5185, 0.0079, 0.6865], ["Al", 0.8913, 0.514, 0.568], ["O", 0.8347, 0.6065, 0.5315], ["O", 0.9596, 0.5963, 0.4393], ["O", 0.166, 0.2178, 0.3516], ["O", 0.0964, 0.855, 0.2208], ["O", 0.8073, 0.1402, 0.6136], ["O", 0.2353, 0.8815, 0.3057], ["Al", 0.5225, 0.7024, 0.5593], ["Al", 0.6218, 0.6554, 0.8275], ["O", 0.1018, 0.4436, 0.8019], ["O", 0.11, 0.0773, 0.8216], ["O", 0.0642, 0.3107, 0.5391], ["O", 0.4105, 0.0727, 0.2209], ["O", 0.3132, 0.4719, 0.7511], ["O", 0.9439, 0.3495, 0.7191], ["Er", 0.3611, 0.7371, 0.4356], ["O", 0.6725, 0.2736, 0.7358], ["Er", 0.3068, 0.299, 0.7913], ["O", 0.8396, 0.954, 0.776], ["Al", 0.0165, 0.0561, 0.7624], ["O", 0.3292, 0.8072, 0.5135], ["Al", 0.0695, 0.9842, 0.4138], ["Al", 0.9101, 0.7133, 0.4699], ["O", 0.5651, 0.7616, 0.8521], ["Al", 0.3241, 0.1941, 0.4654], ["O", 0.4114, 0.5743, 0.4195], ["Al", 0.4514, 0.7933, 0.8151], ["O", 0.2854, 0.7478, 0.6231], ["O", 0.4373, 0.144, 0.3294], ["O", 0.7818, 0.6998, 0.849], ["O", 0.5198, 0.3897, 0.7265], ["O", 0.3397, 0.5844, 0.5645], ["O", 0.8178, 0.3389, 0.5559], ["Al", 0.5457, 0.1198, 0.4311], ["O", 0.4948, 0.2365, 0.457], ["Al", 0.1669, 0.3958, 0.4789], ["O", 0.1745, 0.8721, 0.779], ["O", 0.6687, 0.8859, 0.3799], ["Er", 0.7855, 0.292, 0.6623], ["Al", 0.2307, 0.6561, 0.549], ["H", 0.1439, 0.5987, 0.2233], ["H", 0.7391, 0.9175, 0.2454], ["H", 0.9821, 0.9491, 0.2258], ["H", 0.7296, 0.5215, 0.2395], ["H", 0.5299, 0.4339, 0.8625], ["H", 0.1753, 0.5241, 0.8183], ["H", 0.3372, 0.1897, 0.8984], ["H", 0.2745, 0.923, 0.9047]]}, "definitions": "The barrier for holes is the channel's valence edge less the insulator's, and that for electrons is the insulator's conduction edge less the channel's. By our own rule, the glass's valence edge passes over one filled level for every 20 anions, which in oxides usually puts it 0.2 to 0.7 eV under the highest, and with nitrogen can put it further. Its conduction edge passes over up to as many empty levels that are spread over fewer than ten atoms.", "run_times": ["r²SCAN and HSE06 on the channel in our DFT code, 2 runs (3 to 12 atoms): 24 to 45 s each on 16 vCPUs (AMD EPYC, Intel Xeon).", "melt, quench and vibrations of the glass with PET-MAD, 6 runs (115 atoms): 2,138 to 3,420 s each on 4 vCPUs (AMD EPYC).", "r²SCAN relaxation of the glass in our DFT code, 6 runs (115 atoms): 118 to 234 s each on 16 vCPUs (AMD EPYC, Intel Xeon).", "levels of the glass in our DFT code, once with HSE06 and twice with dielectric-dependent PBE0, 6 runs (115 atoms): 159 to 412 s each on 16 vCPUs (AMD EPYC, Intel Xeon).", "melt and quench of the film with PET-MAD, 16 runs (152 atoms): 2,171 to 4,158 s each on 4 vCPUs (AMD EPYC).", "relaxation of the sheet on the film with PET-MAD and D3, 16 runs (188 atoms): 579 to 1,018 s each on 4 vCPUs (AMD EPYC).", "r²SCAN+rVV10 relaxation of the stack in our DFT code, 16 runs (188 atoms): 88 to 176 s each on 16 vCPUs (AMD EPYC, Intel Xeon)."]}